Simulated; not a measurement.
{"formula": "Bi34Ir3Br37", "space_group": "P1", "property": "orbital make-up of the electronic states", "method": {"name": "r²SCAN+rVV10, with Löwdin's projections of the states", "program": "our DFT code", "known_error": "In our tests on 61 crystals, our DFT code and VASP agreed within 0.05 eV on a centre and 1 point on a share nine times in ten, but another choice of orbitals often changes a share by 10 to 60% of itself, and typically moves a centre by 0.1 eV, or by 0.3 for an early metal's d and 0.7 for a metal's p."}, "notes": ["Our DFT code projects the states on free atoms' orbitals, made orthogonal by Löwdin's method, and our own script averages over energy, so counts and shares are approximate.", "A shell's centre is the mean energy of the middle 80% of its filled states, over all its element's atoms, and its marks are the means around their 10% and 90% points. Its count includes its share of the bonds, so a formally empty shell has one too.", "Energies are from the valence-band top, and states are counted down to −12 eV, or −17 for Bi 6s, Bi 6p and Br 4p. A shell may have gaps between its marks, so its centre is a mean and needn't be a level. Weight in a distant band can pull a mark far out, and the centre too.", "The shares of the highest filled and the lowest empty state are means over any states that are degenerate with them. Those within 0.3 eV can differ, since a flatter band nearby can outweigh that state.", "The rest of the states lies in shells that aren't named, such as most elements' outer s, or in no orbital, as between the atoms. Most metals' empty p shells aren't projected on, so their neighbours' counts and shares take in part of that weight.", "These states are calculated without spin–orbit coupling, which would split Bi 6p, Br 4p and Ir 5d."], "caution": "The crystal's structure or ground state is in some doubt; see the notes after the results.", "structure": {"cell": {"a": 12.985, "b": 13.072, "c": 16.311, "alpha": 89.5, "beta": 89.63, "gamma": 61.04}, "sites": [["Bi", "1a", 0, 0, 0], ["Bi", "1a", 0.0403, 0.5813, 1.0216], ["Bi", "1a", 0.0169, 0.4069, 0.3341], ["Bi", "1a", -0.0169, 0.4849, 0.8481], ["Bi", "1a", 0.0893, 0.6562, 0.3322], ["Bi", "1a", 0.0923, 0.646, 0.8478], ["Bi", "1a", 0.1631, 0.3179, -0.0295], ["Bi", "1a", 0.2142, 0.2745, 0.5183], ["Bi", "1a", 0.2891, 0.5219, 0.5163], ["Bi", "1a", 0.3079, 0.4771, -0.0167], ["Bi", "1a", 0.3044, 0.9218, 0.8568], ["Bi", "1a", 0.2705, 0.3845, 0.8202], ["Bi", "1a", 0.3321, 0.3389, 0.3226], ["Bi", "1a", 0.3216, 0.9334, 0.3321], ["Bi", "1a", 0.3519, 0.7477, 0.6586], ["Bi", "1a", 0.432, 0.9894, 0.6663], ["Bi", "1a", 0.468, 0.9072, 0.1838], ["Bi", "1a", 0.4208, 0.6906, 0.266], ["Bi", "1a", 0.5438, 0.6028, 0.8446], ["Bi", "1a", 0.5888, 0.7755, 0.3512], ["Bi", "1a", 0.6238, 0.8496, 0.8522], ["Bi", "1a", 0.6272, 0.2722, 0.1867], ["Bi", "1a", 0.6519, 0.6442, 0.1904], ["Bi", "1a", 0.6694, 0.6761, 0.6562], ["Bi", "1a", 0.6789, 0.0812, 0.9948], ["Bi", "1a", 0.6515, 0.1718, 0.5079], ["Bi", "1a", 0.7687, 0.3176, 0.9964], ["Bi", "1a", 0.7869, 0.2932, 0.5523], ["Bi", "1a", 0.7537, 0.139, 0.691], ["Bi", "1a", 0.8508, 0.9486, 0.1878], ["Bi", "1a", 0.9538, 0.177, 0.1894], ["Bi", "1a", 0.9214, 1.0194, 0.537], ["Bi", "1a", 0.9701, 0.5938, 0.5254], ["Bi", "1a", 0.9853, 0.1302, 0.6749], ["Ir", "1a", 0.1522, 0.4648, 0.426], ["Ir", "1a", 0.4866, 0.7971, 0.7578], ["Ir", "1a", 0.8111, 0.1337, 0.0934], ["Br", "1a", 0.068, 0.1948, 0.4261], ["Br", "1a", 0.0739, 0.7887, 0.1021], ["Br", "1a", 0.1038, 0.6664, 0.636], ["Br", "1a", 0.0538, 0.961, 0.2845], ["Br", "1a", 0.1238, 0.8947, 0.7587], ["Br", "1a", 0.1637, 0.0519, 0.0907], ["Br", "1a", 0.2068, 0.2558, 0.2193], ["Br", "1a", 0.2248, 0.1441, 0.7682], ["Br", "1a", 0.2162, 0.7461, 0.4369], ["Br", "1a", 0.2714, 0.9566, 0.5552], ["Br", "1a", 0.2808, 0.5289, 0.2055], ["Br", "1a", 0.31, 0.713, 0.9466], ["Br", "1a", 0.4032, 0.2934, 0.614], ["Br", "1a", 0.4233, 0.5175, 0.7403], ["Br", "1a", 0.4197, 0.1179, 0.422], ["Br", "1a", 0.4366, 0.9812, 0.9763], ["Br", "1a", 0.4344, 0.2541, 0.0717], ["Br", "1a", 0.4937, 0.4125, 0.4043], ["Br", "1a", 0.5441, 0.4837, 0.0775], ["Br", "1a", 0.5319, 0.6175, 0.5392], ["Br", "1a", 0.546, 0.0792, 0.7792], ["Br", "1a", 0.5834, 0.0429, 0.2273], ["Br", "1a", 0.6151, 0.2797, 0.8805], ["Br", "1a", 0.6272, 0.8744, 0.5501], ["Br", "1a", 0.7423, 0.6185, 0.9471], ["Br", "1a", 0.7344, 0.4007, 0.2693], ["Br", "1a", 0.7647, 0.8406, 0.0675], ["Br", "1a", 0.752, 0.4508, 0.7521], ["Br", "1a", 0.8093, 0.5261, 0.4447], ["Br", "1a", 0.7491, 0.1322, 0.3401], ["Br", "1a", 0.823, 0.7522, 0.7369], ["Br", "1a", 0.8637, 0.9463, 0.8768], ["Br", "1a", 0.8748, 0.8086, 0.4214], ["Br", "1a", 0.9203, 0.3859, 0.0908], ["Br", "1a", 0.93, 0.6173, 0.2248], ["Br", "1a", 0.9745, 0.1938, 0.8882], ["Br", "1a", 1.0267, 0.4025, 0.6518]], "relaxed_in": "r²SCAN+rVV10", "starting_structure": "a calculated one from the Materials Project"}, "values": {"filled_shells": {"Bi 6s": {"electrons_per_atom": 1.9, "centre_eV": -10.53, "lower_mark_eV": -12.5, "upper_mark_eV": -5.7}, "Bi 6p": {"electrons_per_atom": 2.6, "centre_eV": null, "lower_mark_eV": null, "upper_mark_eV": -0.5}, "Ir 5d": {"electrons_per_atom": 8.1, "centre_eV": -2.36, "lower_mark_eV": -4.5, "upper_mark_eV": -1.6}, "Br 4p": {"electrons_per_atom": 5.4, "centre_eV": -2.99, "lower_mark_eV": -4.6, "upper_mark_eV": -1.6}}, "shares_within_0.3_eV_of_the_valence_band_top_percent": {"Bi 6p": 69, "Br 4p": 25, "Bi 6s": 1, "the rest": 4}, "shares_within_0.3_eV_of_the_conduction_band_bottom_percent": {"Bi 6p": 87, "Br 4p": 9, "Ir 5d": 1, "Bi 6s": 1, "the rest": 3}, "shares_of_the_highest_filled_state_percent": {"Bi 6p": 66, "Br 4p": 28, "Bi 6s": 2, "the rest": 4}, "shares_of_the_lowest_empty_state_percent": {"Bi 6p": 87, "Br 4p": 6, "Ir 5d": 2, "Bi 6s": 1, "the rest": 4}}, "ground_state": {"method": "r²SCAN+rVV10", "program": "our DFT code", "energy_above_hull_meV_per_atom": 32, "magnetic_order": "none"}, "notes_on_the_results": {"notes": ["Part of Bi 6p lies far down, among the s bands, which pull its lower mark down to −8.0 eV, and can pull its centre too, which comes out at −2.88 eV, so neither is given as a value.", "The remaining notes are on the crystal's structure and ground state.", "The crystal's relaxation moved far from the starting structure.", "The crystal's strongest bonds, judged by their lengths, formed layers before its relaxation, and now form a three-dimensional network.", "The ground state's band edges weren't searched for again with spin–orbit coupling, so its gap with that may be too wide.", "In our tests on compounds of Rh, Ir, Pd, Pt or Au with oxygen or a halogen, so narrow a gap in r²SCAN+rVV10 was typically 45 to 65% narrower than HSE06's, which may itself be too wide."]}, "run_times": {"this_property": ["Our DFT code, r²SCAN+rVV10 single point with density of states (74 atoms, 3×3×3 k-mesh, 100-point k-mesh for the density of states): 70 min on 16 vCPUs (Intel Xeon)."]}}